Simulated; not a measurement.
{"formula": "LiTaO3", "space_group": "R3c", "property": "a dopant's or impurity's charge states, levels and formation energy", "of": {"defect": "interstitial Zn"}, "series": ["Guests between the atoms in LiTaO3 (R3c)", "Zn between the atoms in different crystals"], "results": {"r²SCAN": {"method": {"name": "r²SCAN supercell at one k-point, searched from several starting structures in PBEsol, corrected for its size, and set against HSE06's band edges, with the energies of the states that are stable or nearly so from a larger supercell of 190 atoms", "program": "VASP 6.6.1 for the supercells and the alignment of the band edges, and our DFT code for the host's permittivities, gap in HSE06 and competing phases, with our own scripts for the search, the relaxations and the size correction", "known_error": "As it's run here, against 10 measured levels of interstitials (all in Si or Ge), this method was 0.08 eV off on average, or 7% of the gap (18% at worst), where guessing mid-gap is 27% off. Any that it didn't find in the gap (2) count as at its edge. That passed our mark. The tests of the method as it's run here weren't blind: the calculation, and our rules for which values count, were refined after results on those cases had been seen, though nothing was fitted to them. Formation energies were checked only for 8 interstitial 3d metals in Si, and were 0.43 eV (16%) from measured ones on average, and mostly too low.", "formation_energies": "They are VASP's, all lowered by 0.07 eV, which is our DFT code's difference from it on single points at a charge of +2, each with its own elements. That is because VASP's PAW files here are lighter."}, "values": {"host_band_gap_in_HSE06_eV": 5.44, "stable_charges": [2, 1, 0], "further_charges_may_be_stable": true, "transition_levels": [{"charges": "+2/+1", "rests_on": "the carrier's orbital in the distorted cell without it, which avoids self-interaction", "above_valence_band_eV": 4.95, "below_conduction_band_eV": 0.49}, {"charges": "+1/0", "above_valence_band_eV": null, "below_conduction_band_eV": null}], "formation_energy_with_fermi_level_at_valence_band_top_eV": {"+2": -6.38, "+1": -1.43, "0": null}, "formation_energy_with_fermi_level_in_mid_gap_eV": -0.94, "growth_for_these_energies": {"favours_the_defect": "most", "chemical_potentials_from_elements_at_0_K_eV": {"Zn": 0.0}, "in_equilibrium_with": ["elemental Zn"]}, "unpaired_electrons": {"+2": 0, "+1": 1}, "capture_of_a_carrier": {"charge_before": 1, "captures": "hole", "zero_phonon_line_eV": 4.95, "relaxation_energy_eV": 0.45, "mean_phonon_energy_meV": 87, "huang_rhys_factor": 5.2, "classical_barrier_to_nonradiative_capture_eV": 11.3, "emission_peak_if_radiative_eV": 4.5, "emission_width_at_300_K_eV": 0.48}}, "bader_charges": {"method": "Bader's partition of r²SCAN's density in our DFT code, on VASP's structures and spins, in units of e. They are usually much smaller than formal charges.", "by_the_cell's_charge": {"+2": {"guest": 1.38, "nearest_neighbours": [{"element": "O", "count": 6, "mean_charge": -1.32, "in_the_perfect_crystal": -1.32}]}}}, "second_code": {"method": "Our DFT code repeated the stable states in r²SCAN as single points on VASP's structures and spins, with its own PAW files and its own energies of the elements. It then searched each for a lower electronic state, with the spin free and the atoms held. The structures, the band edges, any change in a larger supercell and any hydrogen-like estimate are taken from the first calculation, so those aren't checked. For a localised carrier only the closed shell at its structure was repeated, since its energy is taken from that.", "levels_above_valence_band": {"(+2/+1)": {"VASP_eV": 4.95, "dft_eV": 4.97, "difference_as_percent_of_the_gap": 0.3}}, "formation_energy_from_the_elements_in_mid_gap": {"VASP_eV": -0.88, "dft_eV": -0.94, "difference_as_percent": -7.4}, "search_by_charge": {"+2": "It found no state more than 0.05 eV lower."}}}, "HSE06": {"method": {"name": "HSE06 supercell at one k-point, with the atoms relaxed from where r²SCAN left them after a search in PBEsol, and corrected for its size, with r²SCAN's changes of energy in a larger supercell of 190 atoms", "program": "Our DFT code, after the semilocal runs in VASP 6.6.1, with our own scripts for the search, the relaxations and the size correction", "known_error": "As it's run here, against 9 measured levels of interstitials (all in Si or Ge), this method was 0.13 eV off on average, or 12% of the gap (28% at worst), where guessing mid-gap is 26% off. Any that it didn't find in the gap (2) count as at its edge. That missed our pass mark, since it lacked over a fifth of the levels. It gave no value for 1 more. The tests of the method as it's run here weren't blind: the calculation, and our rules for which values count, were refined after results on those cases had been seen, though nothing was fitted to them."}, "values": {"host_band_gap_eV": 5.43, "stable_charges": null, "transition_levels": [{"charges": "+2/+1", "above_valence_band_eV": null, "below_conduction_band_eV": null}, {"charges": "+1/0", "above_valence_band_eV": null, "below_conduction_band_eV": null}]}}, "DD-RSH-CAM": {"method": {"name": "DD-RSH-CAM supercell at one k-point, with the atoms relaxed from where r²SCAN left them after a search in PBEsol, and corrected for its size, with r²SCAN's changes of energy in a larger supercell of 190 atoms", "program": "Our DFT code, after the semilocal runs in VASP 6.6.1, with our own scripts for the search, the relaxations and the size correction", "known_error": "As it's run here, against 9 measured levels of interstitials (all in Si or Ge), this method was 0.23 eV off on average, or 20% of the gap (54% at worst), and mostly too high, where guessing mid-gap is 26% off. Any that it didn't find in the gap (2) count as at its edge. That missed our pass mark, since it lacked over a fifth of the levels. It gave no value for 1 more. The tests of the method as it's run here weren't blind: the calculation, and our rules for which values count, were refined after results on those cases had been seen, though nothing was fitted to them."}, "values": {"host_band_gap_eV": 6.54, "stable_charges": [2, 1, 0], "further_charges_may_be_stable": true, "transition_levels": [{"charges": "+2/+1", "above_valence_band_eV": 5.92, "below_conduction_band_eV": 0.62}, {"charges": "+1/0", "above_valence_band_eV": null, "below_conduction_band_eV": null}], "capture_of_a_carrier": {"charge_before": 1, "captures": "hole", "zero_phonon_line_eV": 5.92, "relaxation_energy_eV": 0.88, "mean_phonon_energy_meV": 95, "huang_rhys_factor": 9.2, "classical_barrier_to_nonradiative_capture_eV": 7.2, "emission_peak_if_radiative_eV": 5.04, "emission_width_at_300_K_eV": 0.7}}}}, "agreement": "The functionals r²SCAN and DD-RSH-CAM agree that this defect can turn positive (a donor level), and that it is stable at a charge of +2, +1 and 0. A level counts here however deep it is, and needn't dope the crystal. Further charges may be stable in each. The defect has no settled list of charges in HSE06. The one level that can be compared is (+2/+1): r²SCAN and DD-RSH-CAM put it 91% and 91% of the way up their gaps, and differ by under 1% of the gap. Levels that aren't settled in r²SCAN, HSE06 and DD-RSH-CAM are left out of this comparison, and may differ more. These results aren't independent: the hybrids start from r²SCAN's structures and spins, or from each other's, and try no other charge, and r²SCAN takes HSE06's band edges.", "formation_energy_from_the_elements_in_mid_gap": {"about": "The guest comes from its element at 0 K, and any atom that it replaces returns to its own, so no compound limits their chemical potentials. The Fermi level is in the middle of HSE06's gap, and each method has its own lowest charge there. The elements have r²SCAN's structures and magnetic orders in each method, but for weak moments and moves worth under 0.05 eV, and any change that r²SCAN found in a larger supercell is added in each. Unless it's noted otherwise, the r²SCAN and rev-vdW-DF2 values are VASP's, shifted by our DFT code's difference from it on single points in r²SCAN. The HSE06 value comes from the same code and supercells as its levels, with no dispersion forces. The rev-vdW-DF2 value comes from single points in VASP on r²SCAN's structures and spins, at each charge within 0.5 eV of the lowest in r²SCAN. HSE06's and rev-vdW-DF2's formation energies haven't been checked against measurements.", "r²SCAN": {"program": "VASP, shifted towards our DFT code", "charge": 2, "energy_eV": -0.94}, "HSE06": {"program": "our DFT code", "charge": 2, "energy_eV": -0.98, "by_charge_with_fermi_level_at_valence_band_top_eV": {"+2": -6.41}}, "rev-vdW-DF2": {"program": "VASP, shifted towards our DFT code", "charge": 2, "energy_eV": -0.67}, "agreement": {"on_the_sign": "they agree", "spread_eV": 0.31, "spread_as_percent_of_the_mean_size": 36}}, "explaining_quantities": {"about": "These are for the first supercell, and the charges that came out stable, except those whose energy is only an estimate. Each functional relaxes from the last one's structure, and stops once it's predicted to gain under 8 meV more (16 in r²SCAN, after its first step), so distances may be a few hundredths of an Å off its own minimum, or still the last one's. One k-point can split bonds that should be equal, by as much as 6% for a soft centre in a narrow gap, and so a splitting of that size doesn't show a real distortion. A guest's move off its site may be false too. Orbitals are Kohn–Sham ones at the supercell's one k-point, which misses the band edges, and count from that functional's own valence-band top with no correction for the cell's charge, so they aren't transition levels. The nearest atoms needn't all be bonded.", "host_band_edges_on_r²SCAN's_structure_with_the_mean_potentials_aligned": {"r²SCAN": {"valence_band_top_eV": 0.0, "conduction_band_bottom_eV": 4.33}, "HSE06": {"valence_band_top_eV": -0.72, "conduction_band_bottom_eV": 4.71}}, "host_static_permittivity_in_r²SCAN_principal_values": [34.2, 39.5, 39.5], "r²SCAN": {"moments_and_shares": "within VASP's atomic spheres", "by_charge": {"+2": {"nearest_atoms_Å": {"O": [1.98, 1.98, 1.99, 2.31, 2.34, 2.36]}, "largest_move_of_a_host_atom_Å": 3.05, "the_cell's_moment_μB": 0, "highest_filled_orbital": {"eV": 0.04, "percent_on_the_guest": 10}, "lowest_empty_orbital": {"eV": 4.39, "percent_on_the_guest": 0}}, "+1": {"nearest_atoms_Å": {"O": [1.99, 1.99, 2.0, 2.29, 2.3, 2.34]}, "largest_move_of_a_host_atom_Å": 3.03, "percent_of_the_trapped_carrier_on_the_guest": 0}}}, "HSE06": {"moments_and_shares": "Hirshfeld's and Voronoi's, in our DFT code", "by_charge": {"+2": {"is_settled": false, "nearest_atoms_Å": {"O": [1.99, 1.99, 2.0, 2.31, 2.34, 2.35]}, "largest_move_of_a_host_atom_Å": 3.05, "the_cell's_moment_μB": 0, "highest_filled_orbital": {"eV": -0.03, "percent_on_the_guest": 3}, "lowest_empty_orbital": {"eV": 5.53, "percent_on_the_guest": 0}}}}, "DD-RSH-CAM": {"moments_and_shares": "Hirshfeld's and Voronoi's, in our DFT code", "by_charge": {"+2": {"nearest_atoms_Å": {"O": [2.0, 2.0, 2.01, 2.29, 2.31, 2.32]}, "largest_move_of_a_host_atom_Å": 3.05, "the_cell's_moment_μB": 0, "highest_filled_orbital": {"eV": -0.03, "percent_on_the_guest": 1}, "lowest_empty_orbital": {"eV": 6.67, "percent_on_the_guest": 0}}, "+1": {"nearest_atoms_Å": {"O": [2.01, 2.01, 2.02, 2.26, 2.28, 2.3]}, "largest_move_of_a_host_atom_Å": 3.03, "the_cell's_moment_μB": 1, "moment_on_the_guest_μB": 0.0, "highest_filled_orbital": {"eV": 5.14, "percent_on_the_guest": 0}, "lowest_empty_orbital": {"eV": 6.65, "percent_on_the_guest": 0}}}}}, "structure": {"host": {"relaxed_in": "r²SCAN", "relaxed_by": "our DFT code", "cell": {"a": 5.137, "c": 13.801}, "sites": [["Li", "6a", 0, 0, 0], ["Ta", "6a", 0, 0, 0.2171], ["O", "18b", 0.0471, 0.3436, 0.286]], "starting_structure": "a measured one from the Crystallography Open Database"}, "defect_in_r²SCAN": {"supercell_vectors_Å": [[5.137, -8.898, 0.0], [-5.137, -8.898, 0.0], [-5.137, -2.966, -9.201]], "the_16_nearest_atoms_from_the_guest_by_charge_Å": {"+2": [["O", 1.02, 1.61, -0.55], ["O", 0.96, -1.66, -0.53], ["O", -1.91, -0.02, -0.55], ["O", -0.91, 1.24, 1.72], ["O", 1.57, 0.16, 1.73], ["O", -0.71, -1.45, 1.72], ["Li", -2.55, -1.49, 0.81], ["Ta", -2.59, 1.5, 0.78], ["Ta", 0.01, -0.02, 3.1], ["Ta", 0.03, -3.04, 0.77], ["Ta", 2.64, 1.49, 0.81], ["O", -1.62, 2.71, -0.55], ["O", -1.55, -2.75, -0.55], ["O", -0.61, 1.51, -2.85], ["O", 3.24, 0.05, -0.54], ["O", 1.67, -0.22, -2.85]], "+1": [["O", 0.96, -1.64, -0.58], ["O", -1.9, 0.01, -0.6], ["O", 1.02, 1.62, -0.59], ["O", -0.72, -1.37, 1.69], ["O", -0.89, 1.29, 1.69], ["O", 1.59, 0.18, 1.7], ["Li", -2.52, -1.46, 0.76], ["Ta", 0.01, -0.01, 3.06], ["Ta", -2.57, 1.52, 0.74], ["Ta", 0.03, -3.02, 0.72], ["Ta", 2.65, 1.52, 0.77], ["O", -1.57, -2.72, -0.6], ["O", -1.61, 2.75, -0.59], ["O", 3.25, 0.06, -0.58], ["O", -0.6, 1.53, -2.89], ["O", 1.69, -0.2, -2.88]]}}}, "notes": {"on all the methods": ["Charges from +2 to 0 were calculated, in a supercell of 80 atoms whose images lie 10.3 Å apart. There, at one mean-value k-point, away from Γ, VASP relaxed 23 defect structures with PBEsol, and then, with r²SCAN, the best at each charge that the defect held. A relaxation stops, often at its first step in the second functional, once it is predicted to gain under 4 meV more in the first or 8 meV in the second (16 after its first step), and that gain is counted. One that runs out of steps may have up to 50 meV left. The size correction (after Kumagai and Oba) uses a static permittivity of 34 to 39 by axis. Of the structures in PBEsol, 12 began from random places, at a charge of +2. Where PBEsol left other forms near the best there, the lowest few were relaxed in r²SCAN too. That stage, with its finds carried to nearby charges, lowered the first supercell's own state by 0.66 eV at +2.", "Only its likeliest places and some random ones were calculated, so a lower one may have been missed.", "A guest that takes a host atom's site, and leaves that atom between the others, can count as this defect too, but the search often misses such forms. The values aren't compared with those of the two as separate defects, which may cost less.", "Only the nearest neighbours are listed, so longer bonds may be left out.", "Every value leaves out spin–orbit coupling, which in r²SCAN narrows the host's gap by 0.12 eV (3%).", "The host was relaxed with its symmetry kept. On a coarser k-mesh that both codes took, VASP's gap with the supercell's PAW files differs from our DFT code's in HSE06 by −0.098 eV (−1.8%), and in DD-RSH-CAM by −0.198 eV (−3.0%). The conduction-band bottom is set by our DFT code's gap, so depths below it from VASP's cells would change by as much against VASP's own.", "DD-RSH-CAM's share of exact exchange comes from the electronic permittivity in r²SCAN, and wasn't made self-consistent. Fitted to the screening in the random-phase approximation on r²SCAN's bands, its inverse range is 1.42 Å⁻¹.", "The search can still miss a lower structure. In 91 settled defects of a random sample, twelve further random starting structures at each charge that they held lowered the least energy at some Fermi level by over 0.1 eV in 11, in r²SCAN's first supercell. The median of those falls was 0.4 eV (17% of the gap), and the largest 1.9 eV. Counting unstable charges too, 27 of 424 states fell by over 0.1 eV. This record's values include no such further random structures.", "To scale any error here, 0.1 eV is 1.8% of this crystal's gap in HSE06. The tests and other runs of ours that the methods' notes cite mostly used earlier builds of the programs."], "on r²SCAN": ["Aligned by the mean electrostatic potential, HSE06's valence-band top lies 0.72 eV below r²SCAN's, and its conduction-band bottom 0.38 eV above r²SCAN's, whose gap is 4.33 eV with the supercell's settings. Unless it is said below, a deep level stays put while those edges move, so its depth changes by that edge's shift.", "With r²SCAN, VASP also relaxed the states that are stable or nearly so in a larger supercell, of 190 atoms whose images lie 13.7 Å apart, and corrected them likewise. That changed their energies by +0.05 eV at +2 and −0.12 eV at +1 with the electron trapped. The results include those changes, while the structures are the first cell's. Any other charge takes the change of the nearest one that was repeated without a trapped carrier. Counting from the valence-band top, the first cell alone gave (+2/+1) at 5.12 eV; (+1/0) not settled. A still larger cell might move (+2/+1) by up to as much again, either way.", "At the level (+2/+1) the electron is localised on a single Ta (one with 6 O neighbours), though it is at the point of spreading. Its energy is taken from the orbital that it fills, in the distorted cell with that orbital empty, since r²SCAN would spread it out, and moves with the conduction-band bottom from r²SCAN to HSE06. The level (+1/0) isn't given: a further electron may well be held like the one before it, but this method can't show how deeply. It isn't known whether the defect can turn negative.", "At a charge of +2, it has 6 O at 1.98 to 2.36 Å, and one Li atom has moved 3.1 Å away from it. At a charge of +1 the defect has the localised electron. 49% of its orbital is on one Ta, with 20% in all on two more Ta nearby. The first Ta's 6 bonds to O, of 1.89 to 2.12 Å, change by between −0.01 and +0.08 Å.", "At a charge of +1 the defect can capture a hole from the valence-band top, which frees 4.95 eV. The atoms then move, by 1.2 amu^½ Å in mass-weighted distance, and give 0.45 eV to phonons, so the emission peaks at 4.50 eV. That relaxation includes its change of −0.20 eV from the first supercell to the larger one in r²SCAN. Of the first supercell's 0.65 eV, 0.33 eV is the correction for the cell's size, mostly for the ions' polarisation beyond it. The motion and its forces are only those within the cell. By the forces that set off that motion, the phonons' mean energy is 87 meV, and so the Huang–Rhys factor is 5.2. That makes the band 0.47 eV wide at half its height in the cold, and 0.48 eV at 300 K. The two states' parabolas cross 11.3 eV up, which is the classical barrier to capture without light. Any error in HSE06's gap passes into these energies. Stiff modes rule the phonons' mean energy, so the Huang–Rhys factor is a lower bound. The hole is taken from its band's edge, though by this method it first traps itself in this crystal, by 0.79 eV, which would lower the zero-phonon line by as much. In our tests of an earlier version of this method in GaN, emission peaks were 0.15 to 0.9 eV too low, or 4 to 26% of its gap.", "These numbers aren't settled, and are only for information. With the Fermi level at the valence-band top, the formation energy came out at 4.00 eV or less at a charge of 0. A bound isn't a run's energy, but that of the next charge with a weakly bound carrier added.", "With the Fermi level less than 3.19 eV above the valence-band top its energy is below zero, so it would form until it had pushed the Fermi level back.", "In such a compound of Ta, HSE06's gap may be too wide as well as too narrow, and the levels' depths err with it. The edges' error also passes into the formation energies of charged states, and of those with a shallow or localised carrier.", "The chemical potentials rest on energies at 0 K in r²SCAN, by our DFT code, of the elements, the host and any competing phases, each relaxed within its symmetry and searched for lower magnetic states in small cells. Those phases were picked from lists of known and predicted crystals by earlier calculations and learned potentials' estimates, so one may have been missed. Unmeasured cells that seem to be only the host with a little of the guest weren't counted.", "At a charge of +2 and +1 it has in effect taken one Li's site in the first supercell, so the atom without a site is the host's."], "on HSE06": ["Our DFT code then relaxed the perfect cell and two of the defect's structures in HSE06, on the same lattice. The perfect cell's atoms moved by up to 0.02 Å, which gained 0.08 eV, and the defect's structures were given the same moves beforehand. The valence-band top and the gap of 5.43 eV are HSE06's by our DFT code for the crystal's own cell, whose atoms were relaxed likewise, but on a k-mesh and with its symmetry kept. That narrowed the gap by 0.01 eV.", "At each structure's end our DFT code searched for a lower electronic state, with the net spin free. The atoms were held in that search, so it can miss a state that is lower only once they have moved. For the states that count it found none more than 0.03 eV lower.", "With r²SCAN, VASP also relaxed the states that are stable or nearly so in a larger supercell, of 190 atoms whose images lie 13.7 Å apart, and corrected them likewise. That changed their energies by +0.05 eV at +2 and −0.12 eV at +1. HSE06 wasn't run in that cell, and its energies at those charges are given the same changes. A still larger cell might move a level by up to as much again, either way. Any other charge takes the change of the nearest one that was repeated without a trapped carrier. Where its own electron is spread and not trapped, that state takes the change of the one without it.", "As the Fermi level rises through the gap, the defect's charge seems to go from +2 to +1, then 0. (+2/+1) isn't settled: at a charge of +1, the study in r²SCAN, with self-interaction taken out, traps its electron, and the hybrid binds it less than that study does, and by under 0.6 eV if at all, starting from a structure from that study. (+1/0) isn't settled: at a charge of +1, the study in r²SCAN, with self-interaction taken out, traps its electron, and the hybrid binds it less than that study does, and by under 0.6 eV if at all, starting from a structure from that study. It isn't known whether the defect can turn negative.", "Counting from the valence-band top, the study from r²SCAN's energies, in HSE06's gap of 5.44 eV on r²SCAN's structure, has (+2/+1) at 4.95 eV; (+1/0) not settled. That study's energy at a charge of +1 isn't plain r²SCAN's, whose self-interaction tends to spread a carrier. The trapped electron's energy is taken from its orbital, as calculated in the same structure without that carrier.", "At a charge of +2, it has 6 O at 1.99 to 2.35 Å, and one Li atom has moved 3.1 Å away from it.", "The defect's own relaxation in HSE06 gained 0.01 eV at +2. With self-interaction taken out, the study in r²SCAN traps an electron 0.49 eV from the conduction-band bottom, at a charge of +1. Methods can differ by half an eV or more on such a carrier, even on one structure.", "These further numbers aren't settled. A state at a charge of +1 isn't counted, since a carrier is bound less than in r²SCAN with its self-interaction taken out. If it is counted, then by HSE06's own states, at +2 and +1, (+2/+1) lies 0.12 eV below the conduction-band bottom. The energy of so spread an electron depends on the cell. At its one k-point, the perfect crystal's lowest empty level lies 0.20 eV above the conduction-band bottom, and the electron gains up to 0.16 eV by exchange with itself.", "In such a compound of Ta, HSE06's gap may be too wide as well as too narrow, and the levels' depths err with it.", "At a charge of +2 it has in effect taken one Li's site in the first supercell, so the atom without a site is the host's."], "on DD-RSH-CAM": ["Our DFT code then relaxed the perfect cell and two of the defect's structures in DD-RSH-CAM, on the same lattice. The perfect cell's atoms moved by up to 0.04 Å, which gained 0.30 eV, and the defect's structures were given the same moves beforehand. The valence-band top and the gap of 6.54 eV are DD-RSH-CAM's by our DFT code for the crystal's own cell, whose atoms were relaxed likewise, but on a k-mesh and with its symmetry kept. That narrowed the gap by 0.01 eV. DD-RSH-CAM's share of exact exchange falls from 100% at short range to 22% at long range, which is the inverse of the crystal's electronic permittivity, and is half way between at 0.3 Å. Where a band edge is made of d levels whose shell isn't full, DD-RSH-CAM's gap can be far too wide: by 1 to 3 eV in the monoxides from MnO to NiO (Liu et al., 2020, J. Phys.: Condens. Matter 32, 015502). In our tests it is 0.7 eV too wide in TiO₂, whose shell is empty, and in LiCoO₂, whose cobalt has no moment, it is 6.5 eV where HSE06 gives 4.2.", "At each structure's end our DFT code searched for a lower electronic state, with the net spin free. The atoms were held in that search, so it can miss a state that is lower only once they have moved. For the states that count it found none more than 0.03 eV lower.", "With r²SCAN, VASP also relaxed the states that are stable or nearly so in a larger supercell, of 190 atoms whose images lie 13.7 Å apart, and corrected them likewise. That changed their energies by +0.05 eV at +2 and −0.12 eV at +1. DD-RSH-CAM wasn't run in that cell, and its energies at those charges are given the same changes. A still larger cell might move a level by up to as much again, either way. Any other charge takes the change of the nearest one that was repeated without a trapped carrier. Where its own electron is spread and not trapped, that state takes the change of the one without it.", "As the Fermi level rises through the gap, the defect's charge goes from +2 to +1, then 0. (+2/+1) lies 5.92 eV above the valence-band top and 0.62 eV below the conduction-band bottom. (+1/0) isn't settled: at a charge of 0, a further electron may well be held like the one before it, but this method can't show by how much. It isn't known whether the defect can turn negative.", "Counting from the valence-band top, the study from r²SCAN's energies, in HSE06's gap of 5.4 eV, has (+2/+1) at 4.95 eV; (+1/0) not settled. That puts (+2/+1) 0.49 eV below HSE06's conduction-band bottom. That study's energy at a charge of +1 isn't plain r²SCAN's, whose self-interaction tends to spread a carrier. The trapped electron's energy is taken from its orbital, as calculated in the same structure without that carrier.", "At a charge of +2, it has 6 O at 2.00 to 2.32 Å, and one Li atom has moved 3.1 Å away from it. At a charge of +1, with one unpaired electron and 60% of the atoms' spin on one Ta, it has 6 O at 2.01 to 2.30 Å, and one Li atom has moved 3.0 Å away from it.", "The defect's own relaxation in DD-RSH-CAM gained 0.03 eV at +2 and 0.05 eV at +1. With self-interaction taken out, the study in r²SCAN traps an electron 0.49 eV from the conduction-band bottom, at a charge of +1. Methods can differ by half an eV or more on such a carrier, even on one structure.", "At a charge of +1 the defect can capture a hole from the valence-band top, which frees 5.92 eV. The atoms then move, by 1.4 amu^½ Å in mass-weighted distance, and give 0.88 eV to phonons, so the emission peaks at 5.04 eV. Of that relaxation, 0.36 eV is the correction for the cell's size, mostly for the ions' polarisation beyond it. The motion and its forces are only those within the cell. By the forces that set off that motion, the phonons' mean energy is 95 meV, and so the Huang–Rhys factor is 9.2. That makes the band 0.68 eV wide at half its height in the cold, and 0.70 eV at 300 K. The two states' parabolas cross 7.2 eV up, which is the classical barrier to capture without light. Any error in DD-RSH-CAM's gap passes into these energies. Stiff modes rule the phonons' mean energy, so the Huang–Rhys factor is a lower bound. This hybrid's light, as it's calculated here, wasn't checked against measurement.", "At a charge of +2 and +1 it has in effect taken one Li's site in the first supercell, so the atom without a site is the host's."]}, "run_times": ["HSE06 single point, with a search for lower states, in our DFT code (80 atoms): 482 s on 8 vCPUs (AMD EPYC).", "HSE06 relaxation, with a search for lower states, in our DFT code, 3 runs (80 to 81 atoms): 239 to 1,378 s each on 8 vCPUs (AMD EPYC).", "HSE06 band edges of the host in our DFT code (10 atoms): 16 s on 16 vCPUs (AMD EPYC).", "HSE06 relaxation of the host's own cell in our DFT code (10 atoms): 72 s on 8 vCPUs (Intel Xeon).", "HSE06 band edges of the host in our DFT code (10 atoms): 183 s on 8 vCPUs (Intel Xeon).", "DD-RSH-CAM single point, with a search for lower states, in our DFT code, 2 runs (80 to 81 atoms): 223 to 613 s each on 8 vCPUs (AMD EPYC).", "DD-RSH-CAM relaxation, with a search for lower states, in our DFT code, 3 runs (80 to 81 atoms): 610 to 2,816 s each on 8 vCPUs (AMD EPYC, Intel Xeon).", "DD-RSH-CAM band edges of the host in our DFT code (10 atoms): 32 s on 16 vCPUs (AMD EPYC).", "DD-RSH-CAM relaxation of the host's own cell in our DFT code (10 atoms): 115 s on 8 vCPUs (AMD EPYC).", "DD-RSH-CAM band edges of the host in our DFT code (10 atoms): 120 s on 8 vCPUs (AMD EPYC).", "HSE06 single point of a reference in our DFT code (2 atoms): 28 s on 8 vCPUs (AMD EPYC).", "r²SCAN single point, with a search for lower states, in our DFT code, 3 runs (80 to 81 atoms): 50 to 76 s each on 8 vCPUs (AMD EPYC, Intel Xeon).", "r²SCAN single point of a reference in our DFT code (2 atoms): 6 s on 8 vCPUs (AMD EPYC)."]}